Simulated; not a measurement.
{"formula": "C15H20O2", "space_group": "Cc", "property": "relaxed structure and formation energy", "method": {"name": "r²SCAN+rVV10", "program": "dft", "known_error": "On molecular and organic crystals with hydrogen in our tests, none with a Hubbard U, it put 14 formation energies 0.1 eV per atom below their measured enthalpies, and made volumes 5% too small, on average. Its competing phases and elements may have used any of our builds. Put on one zero, their energies agreed within 0.13 meV per atom in nine of ten, but about one magnetic run in fifty ended in another state."}, "notes": ["The hull is built from a list of measured and predicted phases of these elements, in the same method. Most of those were relaxed by a learned potential and then loosely by DFT, which in a few left the potential's cell as it was.", "The formation energy leaves out zero-point energy, which matters with so much hydrogen.", "The cohesive energy is relative to free atoms, and not to free molecules.", "An organic compound can lie far above the hull and still keep, since its bonds change only over high barriers.", "The groups are judged by their atoms' distances, and leave out bonds to metals.", "A label such as C1 counts that element's sites, in the structure's order.", "The formation energy is relative to graphite, H₂ molecules and O₂ molecules.", "Our list of phases has no other structure of this formula, so none was compared.", "In a crystal of molecules, the gap in r²SCAN+rVV10 was typically 35 to 45% narrower than by G₀W₀ in our tests."], "values": {"formation_energy_eV_per_atom": -0.186, "energy_above_hull_meV_per_atom": 126, "cohesive_energy_eV_per_atom": 4.73, "band_gap_eV": 3.9, "gap_is_direct": false, "least_direct_gap_eV": 3.95, "density_g_per_cm3": 1.19, "volume_Å3_per_atom": 8.75, "magnetic_order": "none", "covalent_groups_of_non_metals_per_formula_unit": {"C15H20O2": 1}, "dimensions_of_bonding": 0, "is_polar": true, "nearest_neighbours_Å": {"C–H": 1.08, "C–O": 1.22, "C–C": 1.39}, "neighbours": {"C1, C3, C4, C7 and C8": "3 H at 1.09 Å and 1 C at 1.50 to 1.52 Å", "C2, C11, C13, C14 and C15": "3 C at 1.39 to 1.50 Å", "C5": "1 H at 1.08 Å and 2 C at 1.39 Å (C–C–C 122°)", "C6 and C9": "2 H at 1.10 Å (103 to 105° apart) and 2 C at 1.50 to 1.52 Å (C–C–C 114°)", "C10 and C12": "1 O at 1.22 Å and 2 C at 1.50 Å", "H1, H2, H3, H4, H5, H6, H7, H8, H9, H10, H11, H12, H13, H14, H15, H16, H17, H18, H19 and H20": "1 C at 1.08 to 1.10 Å", "O1 and O2": "1 C at 1.22 Å"}, "lowest_mixture_of_other_formulas": [{"formula": "CH4", "space_group": "I-43m", "share_of_atoms": 0.54, "formation_energy_eV_per_atom": -0.258, "structure_is_from": "the Materials Project"}, {"formula": "C", "share_of_atoms": 0.297}, {"formula": "H2O", "space_group": "R-3", "share_of_atoms": 0.162, "formation_energy_eV_per_atom": -1.067, "structure_is_from": "the Materials Project"}], "energy_above_that_mixture_meV_per_atom": 126}, "structure": {"cell": {"a": 7.73, "b": 21.056, "c": 8.584, "beta": 111.99}, "sites": [["C", "4a", 0, 0.0215, 0], ["C", "4a", 0.005, 0.2584, 0.1763], ["C", "4a", 0.0368, 0.3894, 0.659], ["C", "4a", 0.072, 0.4313, 0.081], ["C", "4a", 0.0755, 0.3135, 0.1327], ["C", "4a", 0.084, 0.0431, 0.4942], ["C", "4a", 0.095, 0.1727, 0.7654], ["C", "4a", 0.1079, 0.1967, 0.1956], ["C", "4a", 0.1102, 0.3289, 0.6101], ["C", "4a", 0.2362, 0.0616, 0.6565], ["C", "4a", 0.2536, 0.179, 0.7056], ["C", "4a", 0.2635, 0.2971, 0.7521], ["C", "4a", 0.3283, 0.1247, 0.6606], ["C", "4a", 0.3412, 0.2373, 0.7091], ["C", "4a", 0.4896, 0.1277, 0.6235], ["H", "4a", -0.0137, 0.1412, 0.6851], ["H", "4a", 0.0169, 0.1579, 0.1268], ["H", "4a", 0.001, 0.2931, 0.5543], ["H", "4a", 0.0303, 0.2182, 0.7715], ["H", "4a", 0.11, 0.0572, 0.0447], ["H", "4a", 0.1113, 0.4649, 0.1856], ["H", "4a", 0.1463, 0.1524, 0.8918], ["H", "4a", 0.1452, 0.0443, 0.3977], ["H", "4a", 0.151, 0.4224, 0.7209], ["H", "4a", 0.1676, 0.1824, 0.3278], ["H", "4a", 0.1642, 0.3372, 0.5102], ["H", "4a", 0.2002, 0.3107, 0.1037], ["H", "4a", 0.1953, 0.4197, 0.0538], ["H", "4a", 0.2215, 0.201, 0.1503], ["H", "4a", 0.4037, 0.4643, 0.3754], ["H", "4a", 0.4244, 0.4783, 0.5851], ["H", "4a", 0.438, 0.087, 0.0483], ["H", "4a", 0.4737, 0.0438, 0.4722], ["H", "4a", 0.4689, 0.1203, 0.2474], ["H", "4a", 0.4802, 0.4185, 0.9592], ["O", "4a", 0.2866, 0.0274, 0.78], ["O", "4a", 0.3268, 0.3188, 0.894]], "relaxed_in": "r²SCAN+rVV10", "before_relaxation": {"source": "a measured one from the Crystallography Open Database", "space_group": "Cc", "cell": {"a": 7.906, "b": 21.191, "c": 8.831, "beta": 111.99}, "sites": [["C", "4a", 0, 0.0186, 0], ["C", "4a", 0.0025, 0.2586, 0.167], ["C", "4a", 0.0452, 0.3896, 0.6422], ["C", "4a", 0.07, 0.4304, 0.0753], ["C", "4a", 0.0714, 0.3134, 0.126], ["C", "4a", 0.0882, 0.0444, 0.4935], ["C", "4a", 0.0958, 0.1743, 0.7483], ["C", "4a", 0.1032, 0.1967, 0.1838], ["C", "4a", 0.1194, 0.329, 0.5975], ["C", "4a", 0.2401, 0.0622, 0.6502], ["C", "4a", 0.2569, 0.1794, 0.6969], ["C", "4a", 0.2631, 0.2966, 0.7392], ["C", "4a", 0.3309, 0.125, 0.655], ["C", "4a", 0.3424, 0.2372, 0.6995], ["C", "4a", 0.4879, 0.1282, 0.6182], ["H", "4a", 0.0017, 0.1478, 0.6701], ["H", "4a", 0.017, 0.1635, 0.1254], ["H", "4a", 0.0168, 0.2994, 0.5473], ["H", "4a", 0.0461, 0.2164, 0.7511], ["H", "4a", 0.0926, 0.0519, 0.0281], ["H", "4a", 0.1038, 0.4602, 0.1668], ["H", "4a", 0.135, 0.1552, 0.8572], ["H", "4a", 0.1368, 0.043, 0.4052], ["H", "4a", 0.1452, 0.4197, 0.6899], ["H", "4a", 0.1605, 0.1854, 0.2996], ["H", "4a", 0.1715, 0.339, 0.5144], ["H", "4a", 0.179, 0.3109, 0.1024], ["H", "4a", 0.1789, 0.4189, 0.0537], ["H", "4a", 0.1974, 0.2009, 0.1372], ["H", "4a", 0.4051, 0.4724, 0.3931], ["H", "4a", 0.4454, 0.4831, 0.5828], ["H", "4a", 0.4534, 0.0921, 0.0438], ["H", "4a", 0.4805, 0.0498, 0.4779], ["H", "4a", 0.4893, 0.1199, 0.2217], ["H", "4a", 0.4935, 0.4223, 0.9652], ["O", "4a", 0.2901, 0.0275, 0.7675], ["O", "4a", 0.3139, 0.3169, 0.8768]]}}, "measured": ["Measured at 110 K: a = 7.906 Å, b = 21.191 Å, c = 8.831 Å and β = 111.99° (Pinkus et al., Acta Crystallographica E, 2007; COD 2211859). The relaxed volume is 5.6% smaller. In the measured cell, the relaxed fractional coordinates put every atom but H within 0.11 Å of its measured place, and every H within 0.30 Å. A measured place of H is often rough, above all where it was found with X-rays, which hardly see H and put it too near the atom that it is bonded to."], "notes_on_the_results": {"notes": ["DFT reaches this structure both by itself and after a learned potential has taken the relaxation's first steps. No distortion of lower symmetry was looked for, except any that an order of spins or orbitals brings, so the crystal may be unstable against one.", "Its volume ends 6% smaller than in the measured structure from which it began. The calculation leaves out thermal and zero-point expansion.", "The strongest bonds, judged by their lengths, form separate C₁₅H₂₀O₂ groups, and the shortest contact between those is H–H at 2.24 Å. Between atoms other than H it is C–O at 3.09 Å.", "No moments survive from a start with parallel spins.", "The band gap is indirect, from the zone-boundary point k = (0, 1, 0) to a point near k = (0.33, 0, 0.25). The least direct gap lies at the zone-boundary point k = (0, 1, 0). Here k is in the reciprocal axes of the conventional cell."]}, "run_times": {"relaxation_and_ground_state": ["The learned potential PET-MAD, first guess at the structure, which DFT may not use (74 atoms): 33 s on 4 vCPUs (Intel Xeon).", "r²SCAN+rVV10 single point, 2 runs (74 atoms, 20 k-points, spin-polarised): 16 to 20 s each on 16 vCPUs (AMD EPYC).", "r²SCAN+rVV10 relaxation, 4 runs (74 atoms): from 18 s (10 k-points, 7 steps) to 44 s (20 k-points, 14 steps) on 16 vCPUs (AMD EPYC), summing to 1.9 min.", "r²SCAN+rVV10 single point with band energies, 3 runs (74 atoms, 20 k-points): from 19 s (bands at 11 k-points) to 42 s (bands at 49 k-points) on 16 vCPUs, summing to 92 s.", "Together these used 66 vCPU-minutes."]}}